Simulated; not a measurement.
{"material": "amorphous Zr₅₅Ti₄₅ oxide", "nominal_atomic_percent": {"O": 66.67, "Ti": 15.0, "Zr": 18.33}, "how_its_cells_were_made": "The learned potential PET-MAD-S 1.6 cooled 6 melts of about 100 atoms (starting temperature 3600 to 4000 K) at 79 to 88 K/ps, with its pressure corrected to DFT's, to 45% of their starting temperature, and then to 300 K in a few ps. VASP, in r²SCAN+rVV10 without spin, then relaxed each glass's atoms and volume at 0 K. Springs kept the hot anions from pairing. So fast a quench leaves more disorder than a real glass has, and the composition may really crystallise or unmix.", "cell": "Number 4 of 6. One cell's values scatter about the glass's.", "atoms_in_the_cell": {"O": 66, "Ti": 15, "Zr": 18}, "structure": {"method": "A learned potential's quench, last relaxed in r²SCAN+rVV10 by our DFT code.", "cubic_cell_side_angstrom": 10.585, "positions_angstrom": {"O": [[10.29, 0.58, 3.17], [1.64, 7.65, 6.69], [1.58, 6.31, 4.04], [8.03, 1.11, 4.71], [8.83, 8.5, 1.99], [5.64, 8.81, 4.23], [6.28, 4.75, 9.98], [7.97, 2.87, 9.54], [10.57, 2.38, 0.42], [9.42, 8.94, 7.25], [2.94, 9.42, 9.96], [0.23, 8.72, 4.92], [3.73, 6.58, 1.78], [6.85, 10.49, 2.65], [8.22, 1.0, 0.82], [10.1, 5.72, 2.41], [3.2, 5.8, 7.98], [5.19, 1.47, 4.4], [4.84, 7.05, 9.54], [5.54, 4.66, 1.52], [8.34, 4.62, 0.75], [0.34, 10.44, 9.36], [6.81, 6.63, 2.65], [2.57, 9.77, 7.38], [4.48, 10.4, 1.51], [1.71, 0.23, 1.04], [6.33, 3.2, 6.06], [1.48, 4.8, 1.0], [4.06, 6.62, 4.41], [2.8, 1.08, 3.53], [7.82, 9.92, 9.41], [7.16, 2.99, 2.41], [6.56, 5.42, 7.7], [9.18, 6.6, 8.04], [1.28, 8.14, 2.11], [3.29, 4.08, 5.88], [2.65, 1.48, 8.79], [10.02, 3.15, 2.66], [8.34, 8.87, 4.44], [0.63, 5.26, 6.23], [9.99, 8.22, 10.21], [10.3, 4.8, 9.74], [5.26, 10.32, 9.4], [8.86, 4.15, 7.29], [2.97, 9.09, 4.19], [4.15, 7.61, 6.63], [1.64, 3.73, 8.07], [1.97, 3.49, 3.42], [8.25, 4.3, 4.49], [2.98, 2.44, 1.13], [5.32, 0.45, 6.81], [1.76, 7.23, 9.62], [10.43, 1.87, 7.97], [10.55, 2.91, 5.41], [4.74, 3.37, 8.16], [3.65, 4.67, 10.24], [6.43, 5.96, 5.21], [6.24, 8.54, 1.14], [6.55, 8.47, 7.06], [4.52, 3.87, 3.57], [7.61, 6.96, 9.98], [9.48, 6.47, 4.77], [0.66, 0.18, 6.15], [2.93, 1.68, 6.1], [7.79, 0.51, 7.01], [5.6, 1.87, 0.3]], "Ti": [[5.66, 7.61, 5.63], [7.24, 8.6, 2.89], [3.18, 2.86, 7.43], [6.77, 3.23, 0.55], [3.37, 2.67, 4.48], [1.29, 0.51, 7.98], [6.43, 10.09, 7.91], [2.85, 7.33, 3.15], [10.14, 4.35, 1.07], [1.86, 9.37, 5.7], [8.71, 8.2, 9.06], [0.01, 3.52, 7.04], [6.49, 1.43, 5.8], [7.38, 4.62, 6.23], [4.91, 5.09, 8.73]], "Zr": [[2.78, 6.01, 5.87], [8.53, 1.47, 2.81], [10.37, 4.62, 4.2], [3.4, 4.32, 1.72], [1.19, 1.74, 2.31], [1.18, 8.98, 0.24], [10.14, 7.67, 3.18], [6.45, 4.75, 3.39], [10.24, 7.18, 6.45], [3.53, 0.8, 10.58], [5.94, 6.6, 0.64], [3.32, 7.99, 8.52], [9.26, 10.23, 5.63], [4.52, 10.44, 3.47], [8.25, 5.07, 9.2], [1.77, 5.2, 9.58], [9.4, 1.42, 9.75], [6.49, 10.45, 0.5]]}}, "density": {"method": "The volume that VASP's r²SCAN+rVV10 gave after the learned potential's quench.", "known_error": "It was 4% from the measured density (root mean square) in 45 oxide glasses and dense films.", "g_per_cm3": 4.78}, "thermal_conductivity": {"method": "Calculated by the harmonic theory of Allen and Feldman, in r²SCAN+rVV10 without spin, by our plane-wave PAW DFT code. That relaxed the cell's atoms again at its volume, to 0.003 eV/Å, and found its force constants by perturbation theory, at 500 eV and Γ. They were interpolated to 4×4×4 wavevectors, with the long-ranged forces of the Born charges. A mode's diffusivity sums its couplings to the others by the heat flux, and we gave that sum's delta function a Gaussian's standard deviation of 1.2 meV, which is four spacings of the lower half of the modes. The modes have Bose–Einstein statistics, and the structure is frozen at every temperature. Anharmonicity, the long free paths of sound waves, any electrons' heat and a film's interfaces are left out.", "known_error": "It usually reads low, and it failed its check on films. For about 55 bulk oxide glasses at room temperature, it gave a median 0.8 of the measured value, and 0.65 to 1.1 for eight in ten. About a quarter of those were measured as diffusivities, which we multiplied by our own heat capacities. For 19 oxide and nitride films the median was 0.8 too, but that range was 0.5 to 1.6, and it predicted the changes between one laboratory's films no better than assuming none. In–Zn and In–Ga–Zn oxides read 0.45 to 0.75, and no oxide of Hf or Zr could be checked. Other temperatures are nearly unchecked, and the cold values can be much lower still, as Si₃N₄'s was at 100 K.", "cautions": ["Some of these results are doubtful; see the notes after them."], "at_300_k_w_per_m_k": 1.06, "along_x_y_and_z_at_300_k_w_per_m_k": [0.982, 1.05, 1.16], "by_temperature_w_per_m_k": {"100 K": 0.49, "150 K": 0.711, "200 K": 0.871, "250 K": 0.984, "300 K": 1.06, "400 K": 1.16, "500 K": 1.22, "600 K": 1.25}, "notes_on_the_results": {"cautions": ["In this cell, some interpolated modes away from Γ are imaginary, and are left out."]}}, "dielectric_response": {"method": "Perturbation theory in r²SCAN+rVV10 by our DFT code, on a shifted 2×2×2 mesh, with the ions' part from the harmonic modes at Γ. One soft mode can dominate that part in a cell.", "known_error": "These weren't themselves checked against measurements. In 356 oxide cells both constants were a median 2% above those of a method in VASP, whose static constant erred by about 25% against measured oxides. That one was 1.6 to 1.8 times too high for five of nine films with much La or Zr, and only 0.4 to 0.6 of the four highest measured constants, those of Nb₂O₅, SrTa₂O₆, LaLuO₃ and a bismuth borate.", "electronic_dielectric_constant": 5.02, "static_dielectric_constant": 26.6, "mean_born_charges_e": {"O": -2.58, "Ti": 4.96, "Zr": 5.33}}, "run_times": ["r²SCAN+rVV10 relaxation, perturbation theory with a field and Allen–Feldman sums in our DFT code (99 atoms): 526 s on 16 vCPUs (AMD EPYC)."]}